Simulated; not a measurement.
{"formula": "NaBeB3O6", "space_group": "Pna2_1", "property": "surface energy and band edges", "of": {"face": "(0 1 1)", "terminations": ["BO (out of B2O), with half a plane of O at 0.25 Å and B at 0.57 Å beneath it as cut", "half a plane of O, with B (out of B2O) at 0.11 Å and O at 0.63 Å beneath it as cut"]}, "method": {"name": "r²SCAN on a slab", "program": "dft"}, "notes": ["The cut isn't flat, but goes round some atoms.", "The cut breaks 6.9 Na–O (2.33 to 3.14 Å), 3.4 B–O (1.39 to 1.40 Å) and 1.7 Be–O (1.66 Å) bonds per nm², for the two new faces together.", "The slab's two sides differ, so its energy and stress are their means, and any pair of numbers is in the order of the terminations.", "The slab is bare and stoichiometric. A learned potential (PET-OMat) chose its cut.", "The remaining notes are on the crystal's structure and ground state.", "The gap in r²SCAN is typically 20 to 30% too narrow, by our tests."], "caution": "Some of these results are doubtful; see the notes after them.", "values": {"mean_surface_energy_J_per_m2": null, "ionisation_energy_eV": null, "electron_affinity_eV": null}, "structure": {"cell": {"a": 9.2, "b": 11.881, "c": 4.335}, "sites": [["Na", "4a", 0.1744, 0.1121, 0], ["Be", "4a", 0.0911, 0.5436, 0.0622], ["B", "4a", 0.0683, 0.7574, 0.1091], ["B", "4a", 0.083, 0.3356, 0.2274], ["B", "4a", 0.2222, 0.8976, 0.3869], ["O", "4a", 0.029, 0.2392, 0.3617], ["O", "4a", 0.0382, 0.4409, 0.2978], ["O", "4a", 0.1039, 0.8651, 0.2105], ["O", "4a", 0.1134, 0.6612, 0.2321], ["O", "4a", 0.1948, 0.3131, 0.0238], ["O", "4a", 0.2442, 0.506, 0.9164]], "relaxed_in": "r²SCAN", "starting_structure": "a measured one from the Crystallography Open Database", "slab": {"atoms": 220, "thickness_A": 20.4, "surface_cell": {"a": 9.2, "b": 12.65, "gamma": 90.0}}}, "ground_state": {"method": "r²SCAN", "program": "dft", "energy_above_hull_meV_per_atom": 9, "magnetic_order": "none"}, "notes_on_the_results": {"notes": ["As cut, the slab has an electric field inside, from a polar cut or from charge that passes between its sides, and it wasn't relaxed. Another termination of this face needn't have one. Such a field tilts a slab's levels, and makes its energy depend on its thickness. So its figures are unreliable, and none is given as a value."], "on_the_method": {"known_error": "None applies, since it gives no value."}}, "run_times": {"this_property": ["The learned potential PET-OMat, first guess at the structure, which DFT may not use (44 atoms): 22 s on 4 vCPUs (AMD EPYC).", "The learned potential PET-OMat, screening and relaxations of candidate slabs, 6 runs: from 9 s (at most 128 atoms) to 24 min (at most 200 atoms, 10 faces) on 16 vCPUs (AMD EPYC), summing to 61 min.", "r²SCAN single point, 13 runs: from 9 s (44 atoms, 40 k-points) to 6.5 min (264 atoms, 25 k-points, cell with vacuum) on 16 vCPUs (AMD EPYC), summing to 21 min.", "r²SCAN single point, 3 runs (44 atoms): from 25 s (6 k-points, cell with vacuum) to 67 s (36 k-points) on 4 vCPUs, summing to 2.5 min.", "r²SCAN relaxation in a fixed cell, 4 runs (8 k-points, cell with vacuum): from 22 s (44 atoms, 8 steps) to 2.0 min (132 atoms, 12 steps) on 16 vCPUs (AMD EPYC), summing to 3.6 min.", "r²SCAN single point with band energies, 2 runs (bands at 21 k-points, cell with vacuum): 44 s (88 atoms, 15 k-points) and 1.8 min (132 atoms, 10 k-points) on 16 vCPUs (AMD EPYC).", "r²SCAN single point with band energies, 2 runs (44 atoms, bands at 1 k-point): 19 s (12 k-points) and 24 s (20 k-points) on 4 vCPUs (AMD EPYC).", "HSE06 single point with band energies (44 atoms, 12 k-points, bands at 1 k-point): 30 s on 16 vCPUs (AMD EPYC).", "HSE06 single point, 2 runs (cell with vacuum): 43 s (44 atoms, 6 k-points) and 53 s (88 atoms, 3 k-points) on 16 vCPUs (AMD EPYC).", "Together these used 24 vCPU-hours.", "These runs were for 4 cuts of its faces together."]}}